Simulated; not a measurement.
{"formula": "VFe4AlSi2", "space_group": "R-3m", "property": "surface energy and band edges", "of": {"face": "(0 0 0 1)", "terminations": ["Al, with Fe at 0.83 Å beneath it as cut", "Fe, with Si at 0.75 Å beneath it as cut"]}, "method": {"name": "r²SCAN on a slab, with HSE06 for the band edges that are marked so", "program": "dft", "known_error": "In our tests on ten faces, ionisation energies were on average 0.4 eV off in HSE06 and 0.8 in r²SCAN, and up to 1.1 and 1.7 too low (MgO), and seven faces' affinities 0.3 and 0.4 eV off on average, and up to 0.9 and 1.2; the surface energy is untested."}, "notes": ["The slab has no spin, so any moment that Fe would take up at the face is left out.", "The band edges given are the crystal's own.", "The surface stress is rough: in our test on one face of a metal, it went from 0.8 to 1.9 N/m with the mesh and the thickness.", "The cut breaks 30.1 Fe–Al (2.41 to 2.44 Å), 22.5 Al–Si (2.76 Å) and 15.0 Fe–Si (2.40 Å) bonds per nm², besides 22.5 Fe–Fe (2.81 Å) contacts, for the two new faces together.", "The slab's two sides differ, so its energy and stress are their means, and any pair of numbers is in the order of the terminations.", "The slab is bare and stoichiometric. A learned potential (PET-OMat) chose its cut and starting positions, from which r²SCAN relaxed it, with its middle held. A reconstruction may have been missed.", "The remaining notes are on the crystal's structure and ground state.", "In an intermetallic compound, boride, carbide or silicide of a transition metal, the gap in r²SCAN can be too wide as well as too narrow."], "caution": "Some of these results are doubtful; see the notes after them.", "structure": {"cell": {"a": 3.92, "c": 19.24}, "sites": [["V", "3a", 0, 0, 0], ["Fe", "6c", 0, 0, 0.1236], ["Fe", "6c", 0, 0, 0.3732], ["Al", "3b", 0, 0, 0.5], ["Si", "6c", 0, 0, 0.2486]], "relaxed_in": "r²SCAN", "starting_structure": "a guess, made by putting other elements into another crystal's structure, and relaxing or resizing it with learned potentials", "slab": {"atoms": 24, "thickness_A": 19.2, "surface_cell": {"a": 3.92, "b": 3.92, "gamma": 120.0}}}, "values": {"mean_surface_energy_J_per_m2": 3.11, "ionisation_energy_eV": [4.63, 3.74], "electron_affinity_eV": [3.95, 3.07], "ionisation_energy_hse06_eV": [4.74, 3.93], "electron_affinity_hse06_eV": [3.32, 2.51], "work_function_eV": [4.77, 3.89], "mean_tensile_surface_stress_averaged_over_directions_N_per_m": 2.7, "outer_atoms_move_out_from_slab_middle_A": [{"Al": 0.12}, {"Fe": -0.16}]}, "ground_state": {"method": "r²SCAN", "program": "dft", "energy_above_hull_meV_per_atom": 0, "magnetic_order": "none"}, "notes_on_the_results": {"notes": ["The slab has no gap, because its faces have states of their own or charge passes between them. Moments or a larger reconstruction could open a gap and lower the energy.", "In the slab's middle the Fermi level lies 0.1 eV under the crystal's gap. In a thick crystal, charge would pass between the face and the inside and bend the bands, so the ionisation energy and the affinity may be too low by about as much.", "HSE06 was run on a mesh that is coarse for a slab with no gap, so its band edges are less sure.", "Another cut of this face gives 3.11 J/m², as the mean of its two sides."]}, "run_times": {"this_property": ["The learned potential PET-OMat, first guess at the structure, which DFT may not use (8 atoms): 11 s on 4 vCPUs (Intel Xeon).", "The learned potential PET-OMat, screening and relaxations of candidate slabs, 3 runs (at most 128 atoms): from 29 s (1 face) to 4.6 min (15 faces) on 16 vCPUs (AMD EPYC), summing to 6.2 min.", "r²SCAN relaxation in a fixed cell, 14 runs (cell with vacuum): from 12 s (16 atoms, 100 k-points, 4 steps) to 3.7 min (96 atoms, 30 k-points, 4 steps) on 16 vCPUs, summing to 21 min.", "r²SCAN relaxation in a fixed cell (16 atoms, 36 k-points, cell with vacuum, 6 steps): 14 s on 4 vCPUs (AMD EPYC).", "r²SCAN single point, 19 runs: from 14 s (16 atoms, 240 k-points) to 3.7 min (48 atoms, 112 k-points, cell with vacuum) on 16 vCPUs, summing to 32 min.", "r²SCAN single point, 10 runs: from 9 s (16 atoms, 36 k-points, cell with vacuum) to 53 s (16 atoms, 196 k-points, cell with vacuum) on 4 vCPUs, summing to 4.8 min.", "HSE06 single point with band energies (8 atoms, 196 k-points, bands at 1 k-point): 12 s on 16 vCPUs (Intel Xeon).", "r²SCAN single point with band energies, 2 runs (8 atoms, bands at 1 k-point): 3 s (196 k-points) and 4 s (256 k-points) on 4 vCPUs (AMD EPYC).", "r²SCAN single point with band energies (96 atoms, 56 k-points, bands at 20 k-points, cell with vacuum): 7.8 min on 16 vCPUs (Intel Xeon).", "HSE06 single point, 5 runs (cell with vacuum): from 24 s (16 atoms, 36 k-points) to 10 min (64 atoms, 9 k-points) on 16 vCPUs, summing to 23 min.", "Together these used 24 vCPU-hours.", "These runs were for 5 cuts of its faces together."]}}